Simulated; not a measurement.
{"formula": "CsCuCo2Cl6", "space_group": "C2/c", "property": "orbital make-up of the electronic states", "method": {"name": "r²SCAN+U+rVV10 (U = 2.3 eV on Co), with Löwdin's projections of the states", "program": "our DFT code", "known_error": "In our tests on eleven compounds of Cr to Ni, VASP's U, which acts on other orbitals than our DFT code's, gave the d states 1 to 9 points more of the valence edge, in one made the lowest empty state another band's, and moved the d states' centre up by up to 0.4 eV and the anion's p down by up to 0.6 in the five where those were compared, while another choice of orbitals often changes a share by 10 to 60% of itself."}, "notes": ["Our DFT code projects the states on free atoms' orbitals, made orthogonal by Löwdin's method, and our own script averages over energy, so counts and shares are approximate.", "A shell's centre is the mean energy of the middle 80% of its filled states, over all its element's atoms, and its marks are the means around their 10% and 90% points. Its count includes its share of the bonds, so a formally empty shell has one too.", "Energies are from the valence-band top, and states are counted down to −12 eV, or −17 for Cs 5p and Cl 3p. A shell may have gaps between its marks, so its centre is a mean and needn't be a level. Weight in a distant band can pull a mark far out, and the centre too.", "The U lowers the filled states of the shell that it acts on and raises the empty ones, so these figures depend on its size.", "The shares of the highest filled and the lowest empty state are means over any states that are degenerate with them. Those within 0.3 eV can differ, since a flatter band nearby can outweigh that state.", "The rest of the states lies in shells that aren't named, such as most elements' outer s, or in no orbital, as between the atoms. Most metals' empty p shells aren't projected on, so their neighbours' counts and shares take in part of that weight.", "The empty d shell of Cs isn't projected on, so the other atoms' shares take in part of that weight.", "These states are calculated without spin–orbit coupling, which would split Cs 5p.", "The remaining notes are on the crystal's structure and ground state.", "r²SCAN binds monovalent Cu in halides too weakly against divalent Cu and the metal, by 0.3 to 0.5 eV for each Cu atom in our tests against measurement. So it makes the real CuCl, CuBr and CuI unstable, and halides with less Cu too stable.", "In our tests on five chlorides and bromides, the gap in r²SCAN with a U was up to 1.5 eV too narrow.", "r²SCAN+U+rVV10 can choose the wrong magnetic order, or give one to a crystal that really has none."], "caution": "The crystal's structure or ground state is in some doubt; see the notes after the results.", "structure": {"cell": {"a": 9.791, "b": 14.962, "c": 7.149, "beta": 107.86}, "sites": [["Cs", "4e", 0, 0.1774, 0.25], ["Cu", "4e", 0, 0.7042, 0.25], ["Co", "8f", 0.198, 0.4306, 0.1417], ["Cl", "8f", -0.0326, 0.3887, -0.0085], ["Cl", "8f", 0.192, 0.2039, 0.7537], ["Cl", "8f", 0.1937, 0.0184, 0.0848]], "relaxed_in": "r²SCAN+U+rVV10 (U = 2.3 eV on Co)", "starting_structure": "a calculated one from the Alexandria database"}, "values": {"filled_shells": {"Cs 5p": {"electrons_per_atom": 6.0, "centre_eV": -8.0, "lower_mark_eV": -8.1, "upper_mark_eV": -7.5}, "Cu 3d": {"electrons_per_atom": 9.8, "centre_eV": -0.73, "lower_mark_eV": -2.9, "upper_mark_eV": -0.2}, "Co 3d": {"electrons_per_atom": 7.2, "centre_eV": -4.69, "lower_mark_eV": -6.6, "upper_mark_eV": -2.4}, "Cl 3p": {"electrons_per_atom": 5.6, "centre_eV": -3.92, "lower_mark_eV": -5.9, "upper_mark_eV": -2.4}}, "shares_within_0.3_eV_of_the_valence_band_top_percent": {"Cu 3d": 74, "Cl 3p": 19, "Co 3d": 3, "the rest": 3}, "shares_within_0.3_eV_of_the_conduction_band_bottom_percent": {"Co 3d": 85, "Cl 3p": 8, "Cu 3d": 1, "the rest": 5}, "shares_of_the_highest_filled_state_percent": {"Cu 3d": 73, "Cl 3p": 22, "Co 3d": 2, "the rest": 3}, "shares_of_the_lowest_empty_state_percent": {"Co 3d": 85, "Cl 3p": 8, "Cu 3d": 1, "the rest": 7}}, "ground_state": {"method": "r²SCAN+U+rVV10", "program": "our DFT code", "energy_above_hull_meV_per_atom": 56, "magnetic_order": "antiferromagnetic"}, "notes_on_the_results": {"notes": ["The highest energy at which Cs 5p holds most of the states is −7.92 eV, and the next band begins 1.10 eV above that.", "The remaining notes are on the crystal's structure and ground state.", "The crystal's relaxation moved far from the starting structure.", "The electrons with a U may settle in several states, and this is the lowest that a search found in this cell."]}, "run_times": {"this_property": ["Our DFT code, r²SCAN+U+rVV10 single point with density of states (20 atoms, 4×4×4 k-mesh, 392-point k-mesh for the density of states, spin-polarised): 5.4 min on 16 vCPUs (Intel Xeon)."]}}